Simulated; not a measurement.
{"formula": "Bi2ZnB2O7", "space_group": "Pba2", "property": "an insulator's quasiparticle gap, with spin–orbit coupling", "method": {"name": "G₀W₀ with spin–orbit coupling, starting from the crystal as relaxed in r²SCAN", "program": "dft", "run_in": "G₀W₀ with spin–orbit coupling", "as_run": ["G₀W₀ from r²SCAN, by the DFT code, on the structure that r²SCAN relaxed in the DFT code, with the screening's full dependence on frequency and without phonons. Each band edge is then moved as spin–orbit coupling moves it in r²SCAN. G₀W₀'s gap includes the effect of the self-energy's off-diagonal terms."], "by_quantity": ["band gap, least direct gap: G₀W₀ from r²SCAN, plus r²SCAN's shift by spin–orbit coupling"], "in_general": "One step of many-body perturbation theory corrects the band edges, usually r²SCAN's. With elements beyond Ni, each then moves as spin–orbit coupling moves it in r²SCAN. Excitons and phonons are left out. On 23 heavy-atom crystals it missed measured gaps by 0.2 eV on average and 0.9 at worst, mostly too wide. Beyond those, CsF's was 0.8 too narrow. Those tests extrapolated the basis, where this calculation takes the DFT code's correction for it, and their errors needn't hold where compact d or f levels form a band edge. None of these tests had the self-energy's off-diagonal terms. The DFT code calculates the quasiparticle levels, and r²SCAN's with and without the coupling. Our own scripts extrapolate the first in k-points, apply the DFT code's correction for the incomplete basis and the effect of its off-diagonal terms, interpolate them onto the crystal's denser bands, and add the coupling's effect.", "caveats": ["No parameter was fitted to measurement, but r²SCAN is G₀W₀'s usual start here because it came nearest to measured gaps in tests, which may have included this crystal."]}, "caution": "Some of these results are doubtful; see the notes after them.", "structure": {"cell": {"a": 10.831, "b": 11.009, "c": 4.903}, "sites": [["Bi", "4c", 0.0155, 0.1873, 0.0023], ["Bi", "4c", 0.1801, 0.5326, 0], ["Zn", "4c", 0.2411, 0.2597, 0.5111], ["B", "4c", 0.015, 0.6271, 0.4575], ["B", "4c", 0.1159, 0.9802, 0.4974], ["O", "2a", 0, 0, 0.622], ["O", "2b", 0, 0.5, 0.3675], ["O", "4c", 0.0212, 0.6411, 0.7533], ["O", "4c", 0.0861, 0.2981, 0.3336], ["O", "4c", 0.1306, 0.672, 0.3158], ["O", "4c", 0.1346, 0.0234, 0.2424], ["O", "4c", 0.198, 0.9158, 0.6453], ["O", "4c", 0.2, 0.175, 0.8443]], "relaxed_in": "r²SCAN", "starting_structure": "a measured one from the Crystallography Open Database"}, "values": {"band_gap_by_G₀W₀_plus_r²SCAN's_shift_by_spin–orbit_coupling_in_eV": 4.07, "least_direct_gap_by_G₀W₀_plus_r²SCAN's_shift_by_spin–orbit_coupling_in_eV": 4.26, "excess_of_the_least_direct_gap_over_the_band_gap_by_G₀W₀_plus_r²SCAN's_shift_by_spin–orbit_coupling_in_eV": 0.19}, "notes_on_the_results": {"notes": ["G₀W₀ from r²SCAN, by the DFT code, on the structure that r²SCAN relaxed in the DFT code, with the screening's full dependence on frequency and without phonons. Each band edge is then moved as spin–orbit coupling moves it in r²SCAN. G₀W₀'s gap includes the effect of the self-energy's off-diagonal terms.", "Band gap in G₀W₀, with spin–orbit coupling: 4.07 eV, indirect, from Γ to the zone-boundary point k = (0, 0, 0.5). The least direct gap is 4.26 eV, at the zone-boundary point k = (0, 0, 0.5). Here k is in the reciprocal axes of the conventional cell. Without the coupling the band gap is 4.35 eV. The steps and the error that follow are of that gap.", "In r²SCAN, G₀W₀'s two edge states lie 2.96 eV apart. With bare exact exchange in place of r²SCAN's exchange and correlation they would lie 10.5 eV apart, so screening and the bands' mixing together take back 6.2 eV. The quasiparticles' weights Z are 0.78 at the top and 0.84 at the bottom.", "Convergence: 8 k-points, with the screening and the empty bands cut off at 100 eV, give an unconverged 3.85 eV between the two states that form the edges once the basis is corrected, but before the bands mix. Extrapolating the mesh, from 4 and 8 points, changes that by −0.01 eV. The DFT code's own correction for the incomplete basis, taken from two further runs on that finer mesh, one without it and one with it and with the program's own choice of bands and screening cutoff, changes it by +0.52 eV. The self-energy's off-diagonal terms, which let the bands mix, are from one more run on that mesh, and change the gap by −0.01 eV. The numerical error is about ±0.25 eV, mostly from the basis. That error's share from the basis isn't measured for this crystal, but is taken as 40% of the correction, and at least 0.25 eV. That of the mixing isn't estimated, and is left out.", "Where r²SCAN mixes Zn's filled 3d levels into the valence top, the off-diagonal terms can undo part of that and raise the top, though no second code has checked by how much. The weights Z, the gaps between the same states and any remark on the bands' order are for the states before they mix. The compact d levels of Zn converge very slowly with the basis in GW, so where they form a band edge, the gap rests on the DFT code's correction for that basis, and may be off by a few tenths of an eV. But its accuracy isn't established for Zn, where the error may be larger.", "The self-energy's off-diagonal terms, which G₀W₀ usually leaves out, are included here. They change its band gap by −0.01 eV, and that figure may be off by an amount that isn't measured for this crystal."], "on_the_method": {"caveats": ["Where r²SCAN mixes Zn's filled 3d levels into the valence top, the off-diagonal terms can undo part of that and raise the top, though no second code has checked by how much. The weights Z, the gaps between the same states and any remark on the bands' order are for the states before they mix. The compact d levels of Zn converge very slowly with the basis in GW, so where they form a band edge, the gap rests on the DFT code's correction for that basis, and may be off by a few tenths of an eV. But its accuracy isn't established for Zn, where the error may be larger.", "The self-energy's off-diagonal terms, which G₀W₀ usually leaves out, are included here. They change its band gap by −0.01 eV, and that figure may be off by an amount that isn't measured for this crystal.", "The numerical error is about ±0.25 eV, mostly from the basis. That error's share from the basis isn't measured for this crystal, but is taken as 40% of the correction, and at least 0.25 eV. That of the mixing isn't estimated, and is left out."], "uncertainty_of_the_calculation": {"band gap": "0.25 eV"}}}, "run_times": {"this_calculation": ["G₀W₀@r²SCAN quasiparticle energies with their ground state, 2 runs (48 atoms, 1,507 bands, 100 eV screening cutoff): 5.8 min (4 k-points) and 46 min (8 k-points) on 16 vCPUs.", "G₀W₀@r²SCAN quasiparticle energies without the basis correction, with their ground state (48 atoms, 8 k-points, 1,507 bands, 100 eV screening cutoff): 2.1 min on 16 vCPUs (Intel Xeon).", "G₀W₀@r²SCAN quasiparticle energies with the basis correction, with their ground state (48 atoms, 8 k-points, 937 bands, 101 eV screening cutoff): 4.7 min on 16 vCPUs (Intel Xeon).", "G₀W₀@r²SCAN quasiparticle energies with the basis correction and off-diagonal terms, with their ground state (48 atoms, 8 k-points, 937 bands, 101 eV screening cutoff): 2.8 min on 16 vCPUs (Intel Xeon).", "r²SCAN single point with band energies, 2 runs (48 atoms, 16 k-points): 46 s (bands at 2 k-points) and 50 s (bands at 3 k-points) on 4 vCPUs (AMD EPYC).", "r²SCAN+SOC single point with band energies (48 atoms, 16 k-points, with a search for the band edges over many further k-points): 40 min on 16 vCPUs (AMD EPYC).", "Together these used 27 vCPU-hours."]}}